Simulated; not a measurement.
{"formula": "As2Te2S", "space_group": "R-3m", "property": "Seebeck coefficient against doping and temperature", "of": {"carriers": "electrons"}, "method": {"name": "Boltzmann equation at a constant relaxation time, on r²SCAN's bands with spin–orbit coupling and without rVV10", "program": "The DFT code and BoltzTraP2 26.3.1", "known_error": "In our tests on 18 doped crystals with gaps under 1 eV in r²SCAN, it missed 76 measured coefficients by 24 μV/K in the median, and nine in ten by under 100. Our checks add no k-points between the lines that a note describes, so a value can occasionally be off by several times what they show, above all where many bands cross near an edge, as in a supercell."}, "notes": ["The undoped values hang on the gap, and the coefficient above all on the assumption that electrons and holes have the same relaxation time. At 300 K they hold only for a perfect crystal, since a real one's defects can outnumber so few carriers.", "Each mass is that of one parabolic band with as many electrons and the same conductivity or Seebeck coefficient. Those are of the electrons alone, and count the undoped crystal's own among them.", "The values without an axis are for grains of all orientations side by side.", "While one sign of carrier conducts, the coefficient depends on how the relaxation time changes with energy, and not on its length. The second set of values has scattering in proportion to the density of states, which in doped crystals missed measurements by more, nearly always falling short, and sometimes had the wrong sign.", "Doping only moves the Fermi level in the static crystal's bands, which is crude at 10²¹ per cm³. Phonon drag and polarons are left out, and whether the crystal can be so doped or so heated isn't calculated.", "The remaining notes are on the crystal's structure and ground state.", "Without spin–orbit coupling, a narrow gap in r²SCAN+rVV10 of a compound of Sb, Te, Hg or Tl can be too wide as well as too narrow.", "With spin–orbit coupling a gap in r²SCAN+rVV10 is usually too narrow, so it needn't be nearer the real one than the gap without."], "caution": "Some of these results are doubtful; see the notes after them.", "values": {"net_doping_per_cm3": [1e+18, 1e+19, 1e+20, 1e+21], "seebeck_coefficient_microvolt_per_K": {"300 K": [-280, -139, -85, -46], "600 K": [-444, -282, -161, -95], "900 K": [-164, -356, -237, -135]}, "seebeck_coefficient_with_scattering_by_density_of_states_microvolt_per_K": {"300 K": [-197, -40, -9, -6], "600 K": [-313, -132, -28, -8], "900 K": [-292, -210, -70, -17]}, "seebeck_coefficient_by_axis_microvolt_per_K": {"a": {"300 K": [-280, -139, -85, -43], "600 K": [-446, -281, -158, -89], "900 K": [-204, -356, -230, -128]}, "c": {"300 K": [-269, -135, -86, -69], "600 K": [-418, -300, -198, -134], "900 K": [100, -350, -304, -182]}}, "conductivity_over_relaxation_time_1e18_per_ohm_m_s": {"300 K": [0.18, 1.5, 9.6, 71], "600 K": [0.12, 1.1, 8.8, 68], "900 K": [0.38, 0.98, 8.0, 64]}, "conductivity_over_relaxation_time_by_axis_1e18_per_ohm_m_s": {"a": {"300 K": [0.25, 2.1, 14, 93], "600 K": [0.17, 1.6, 12, 88], "900 K": [0.5, 1.3, 11, 82]}, "c": {"300 K": [0.038, 0.29, 1.9, 27], "600 K": [0.027, 0.23, 1.9, 27], "900 K": [0.15, 0.26, 2.2, 27]}}, "undoped_seebeck_coefficient_microvolt_per_K": {"300 K": -367, "600 K": -127, "900 K": -77}, "undoped_seebeck_coefficient_with_scattering_by_density_of_states_microvolt_per_K": {"300 K": -956, "600 K": -458, "900 K": -298}, "undoped_seebeck_coefficient_by_axis_microvolt_per_K": {"a": {"300 K": -512, "600 K": -206, "900 K": -124}, "c": {"300 K": 497, "600 K": 353, "900 K": 201}}, "undoped_conductivity_over_relaxation_time_1e18_per_ohm_m_s": {"300 K": 2.6e-05, "600 K": 0.025, "900 K": 0.36}, "undoped_conductivity_over_relaxation_time_by_axis_1e18_per_ohm_m_s": {"a": {"300 K": 3.4e-05, "600 K": 0.033, "900 K": 0.46}, "c": {"300 K": 1.1e-05, "600 K": 0.011, "900 K": 0.15}}, "undoped_carriers_of_each_sign_per_cm3": {"300 K": 100000000000000.0, "600 K": 1.4e+17, "900 K": 2.4e+18}, "fermi_level_above_the_conduction_band_bottom_eV": {"300 K": [-0.01, 0.07, 0.2, 0.45], "600 K": [-0.11, 0.01, 0.17, 0.43], "900 K": [-0.18, -0.08, 0.12, 0.4]}, "conductivity_mass_in_electron_masses": {"300 K": [0.16, 0.19, 0.29, 0.4], "600 K": [0.23, 0.25, 0.32, 0.41], "900 K": [0.31, 0.31, 0.35, 0.44]}, "seebeck_mass_in_electron_masses": {"300 K": [0.19, 0.25, 0.64, 1.5], "600 K": [0.38, 0.44, 0.73, 1.7], "900 K": [0.69, 0.72, 0.94, 1.8]}, "highest_power_factor_over_relaxation_time_1e10_W_per_m_K2_s": {"300 K": 15, "600 K": 62, "900 K": 120}, "doping_at_that_power_factor_per_cm3": {"300 K": 1e+21, "600 K": 1e+21, "900 K": 1e+21}, "seebeck_coefficient_at_that_power_factor_microvolt_per_K": {"300 K": -46, "600 K": -95, "900 K": -135}, "with_a_coefficient_of_at_least_100_microvolt_per_K": {"highest_power_factor_over_relaxation_time_1e10_W_per_m_K2_s": {"300 K": 6.8, "600 K": 56}, "doping_at_that_power_factor_per_cm3": {"300 K": 7e+19, "600 K": 8e+20}, "seebeck_coefficient_at_that_power_factor_microvolt_per_K": {"300 K": -100, "600 K": -100}}, "gap_of_these_bands_eV": 0.59}, "structure": {"cell": {"a": 3.903, "c": 29.137}, "sites": [["As", "6c", 0, 0, 0.3868], ["Te", "6c", 0, 0, 0.224], ["S", "3a", 0, 0, 0]], "relaxed_in": "r²SCAN+rVV10", "starting_structure": "a calculated one from the Alexandria database"}, "ground_state": {"method": "r²SCAN+rVV10", "program": "dft", "energy_above_hull_meV_per_atom": 31, "magnetic_order": "none"}, "notes_on_the_results": {"notes": ["The undoped crystal's own electrons and holes change the coefficient by 10 μV/K or more up to 10¹⁸ per cm³ at 600 K and up to 10¹⁹ at 900 K, and the second set's often at heavier doping and lower temperature too. Those values hang on the gap, and on giving electrons and holes the same relaxation time. r²SCAN usually makes a gap too narrow. HSE06 gives these bands a gap of 0.81 eV.", "The bands have a gap of 0.59 eV, against a gap of 0.78 eV without spin–orbit coupling.", "Within 0.3 eV of their bottom, the conduction bands have minima at Γ (one valley).", "The sums count the calculated bands' states within 1.2 eV of the band edges, with BoltzTraP2's limit on the Fermi function's argument (fd._FD_XMAX) set to 60. For the second set, our script finds the mean squared velocity at each energy in bins of 0.005 meV, on up to eight randomly shifted k-meshes.", "BoltzTraP2 interpolated the bands from 1,231 k-points that symmetry leaves distinct, and misses further points near the edges by about 1 meV. The crystal's lattice planes lie up to 9.7 Å apart, so each k-point near a band edge was put on a line of 12 across the zone, at right angles to those planes. As a check, the sums were repeated with lines of half as many, and with a Fourier series that is smoother from one line to the next, each time with other random shifts. That changes the given tables of Seebeck coefficients and conductivities by 1% or less, with a coefficient's size taken as at least 86 μV/K and at most 500.", "The highest power factor is sought among the dopings of 10¹⁷ to 10²¹ per cm³ that give the coefficient the carriers' own sign, and leave the Fermi level within 0.5 eV of the gap. At 300, 600 and 900 K it is still rising at one of those limits. At 300 and 600 K its coefficient is under 100 μV/K in size, so the carriers' own conduction of heat would leave a poor thermoelectric."]}, "run_times": {"this_property": ["r²SCAN single point, 2 runs (5 atoms): 6 s (100 k-points) and 7 s (432 k-points) on 4 vCPUs.", "r²SCAN single point with band energies, 3 runs (5 atoms, 242 k-points): from 7 s (bands at 38 k-points) to 11 s (bands at 105 k-points) on 4 vCPUs (AMD EPYC), summing to 26 s.", "r²SCAN+SOC single point with band energies, 3 runs (5 atoms, 169 k-points): from 9 s (bands at 49 k-points) to 19 s (bands at 261 k-points) on 16 vCPUs (AMD EPYC), summing to 47 s.", "r²SCAN+SOC single point with band energies, 5 runs (5 atoms, 169 k-points): from 19 s (bands at 27 k-points) to 2.1 min (bands at 188 k-points) on 4 vCPUs, summing to 5.1 min.", "BoltzTraP2, band interpolation and Boltzmann transport, 3 runs (5 atoms, 6 bands): from 42 s to 99 s (both of those: 1,231 irreducible k-points) on 4 vCPUs (AMD EPYC), summing to 3.8 min.", "BoltzTraP2, band interpolation and search for valleys (5 atoms, 6 bands, 486 irreducible k-points): 20 s on 4 vCPUs (AMD EPYC).", "Together these used 52 vCPU-minutes."]}}